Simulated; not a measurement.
{"formula": "Cs3Sb2Cl9", "space_group": "P-3m1", "property": "a calculation that gave no result", "of": "an insulator's gap by self-consistent GW, the same whatever the starting functional", "method": {"name": "QSGW, starting from the crystal as relaxed in r²SCAN+rVV10", "program": "Our DFT code for the ground state", "in_general": "Quasiparticle self-consistent GW iterates the levels and orbitals until they reproduce themselves, so it doesn't depend on the starting functional. Its screening lacks the attraction between electrons and holes and is too weak, so its gaps were 0.55 eV wider than measured ones on average over 154 crystals (Großmann and colleagues, 2025). Spin–orbit coupling and phonons, which both narrow gaps, are left out. Our DFT code calculates the first step and VASP the further cycles. Our own scripts extrapolate the first step in plane waves and k-points, add the cycles' change, corrected for their coarse mesh, and interpolate onto denser bands."}, "notes": ["Its times may leave out other runs that it had begun."], "structure": {"cell": {"a": 7.497, "c": 9.232}, "sites": [["Cs", "1a", 0, 0, 0], ["Cs", "2d", "1/3", "2/3", 0.3311], ["Sb", "2d", "1/3", "2/3", 0.8094], ["Cl", "3e", 0.5, 0, 0], ["Cl", "6i", 0.1714, 0.8286, 0.6611]], "relaxed_in": "r²SCAN+rVV10", "starting_structure": "a measured one from the Crystallography Open Database"}, "notes_on_the_results": {"notes": ["The cell needs more k-points than we allow for self-consistent GW."]}}